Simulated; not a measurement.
{"formula": "Y2Ni7", "space_group": "R-3m", "property": "electric field gradients and quadrupole couplings", "method": {"name": "r²SCAN", "program": "our DFT code", "known_error": "In our tests on 74 crystals, none a known magnet or with a U, 83 quadrupole couplings lay typically 10% from the measured ones, but small ones can be far off, and in four salts with nearly degenerate d orbitals Fe's Mössbauer splittings were mostly 1.6 to 3 times too large."}, "notes": ["The gradients are for atoms at rest. Vzz is the tensor's principal value of largest size. A coupling is the size of eQVzz/h, for the isotope's tabulated quadrupole moment Q (Stone, IAEA, INDC(NDS)-0833, 2021). A site's number counts its element's sites in the structure's order.", "The gradients are those of the magnetic state, whose order, uneven filling of the orbitals or slight distortion can give a site a gradient or an asymmetry that the structure's symmetry forbids. Where it makes a site's atoms differ, the largest is given. An NQR line leaves out the hyperfine field of that order, which would split it."], "caution": "Some of these results are doubtful; see the notes after them.", "structure": {"cell": {"a": 4.898, "c": 35.906}, "sites": [["Y", "6c", 0, 0, 0.3531], ["Y", "6c", 0, 0, 0.4495], ["Ni", "3a", 0, 0, 0], ["Ni", "6c", 0, 0, 0.1119], ["Ni", "6c", 0, 0, 0.2217], ["Ni", "9d", 0.5, 0, 0.5], ["Ni", "18h", 0.1664, 0.8336, 0.7241]], "relaxed_in": "r²SCAN", "starting_structure": "a calculated one from the Materials Project"}, "values": {"sites": {"Y1": {"Vzz_1e21_V_per_m2": 0.5, "asymmetry": 0.0}, "Y2": {"Vzz_1e21_V_per_m2": 7.11, "asymmetry": 0.0}, "Ni1": {"Vzz_1e21_V_per_m2": -3.25, "asymmetry": 0.0, "Vzz_axis": "along c", "isotope": "61Ni", "quadrupole_coupling_size_MHz": 12.7, "highest_NQR_line_MHz": 6.36}, "Ni2": {"Vzz_1e21_V_per_m2": 1.0, "asymmetry": 0.0, "Vzz_axis": "along c", "isotope": "61Ni", "quadrupole_coupling_size_MHz": 3.92, "highest_NQR_line_MHz": 1.96}, "Ni3": {"Vzz_1e21_V_per_m2": 0.42, "asymmetry": 0.0, "Vzz_axis": "along c", "isotope": "61Ni", "quadrupole_coupling_size_MHz": 1.66, "highest_NQR_line_MHz": 0.829}, "Ni4": {"Vzz_1e21_V_per_m2": -1.75, "asymmetry": 0.7, "Vzz_axis": "at right angles to c", "isotope": "61Ni", "quadrupole_coupling_size_MHz": 6.87, "highest_NQR_line_MHz": 3.71}, "Ni5": {"Vzz_1e21_V_per_m2": -3.05, "asymmetry": 0.71, "Vzz_axis": "at 46° to its shortest bond (to Ni)", "isotope": "61Ni", "quadrupole_coupling_size_MHz": 11.9, "highest_NQR_line_MHz": 6.45}}}, "ground_state": {"method": "r²SCAN", "program": "our DFT code", "energy_above_hull_meV_per_atom": 0, "magnetic_order": "ferromagnetic"}, "notes_on_the_results": {"notes": ["By Löwdin's projections, Ni1's d orbitals hold 8.87 electrons, and dxy + dx²−y² − (dxz + dyz)/2 − dz² is +0.11, with z along the axis of Vzz; Ni4's d orbitals hold 8.83 electrons, and dxy + dx²−y² − (dxz + dyz)/2 − dz² is +0.10, with z along the axis of Vzz; Ni5's d orbitals hold 8.86 electrons, and dxy + dx²−y² − (dxz + dyz)/2 − dz² is +0.08, with z along the axis of Vzz. These counts move charge from anions to cations, so they compare only between sites with like neighbours, and to about 0.03 electron. A positive imbalance makes Vzz more positive, but uneven p orbitals, which aren't counted, often outweigh it.", "The gradient at Ni1, Ni2, Ni3, Ni4 and Ni5 is less sure than the known error says. In our repeats of gradients over 0.3 × 10²¹ V/m² that passed our other checks, our DFT code's and VASP's sizes differed by over a quarter at 17 of 48 sites of Ni and 12 of 44 of Ir, against 4% of all others.", "At Y1 and Y2, a coarser mesh of k-points may change the gradient by up to a quarter, or by 0.04 × 10²¹ V/m² where it is small.", "The remaining notes are on the crystal's structure and ground state.", "DFT often gives a metal weak moments that the real one lacks, so this one's may not be real."]}, "run_times": {"this_property": ["Our DFT code, r²SCAN single point with electric field gradients, 2 runs (18 atoms, spin-polarised): 50 s (432 k-points) and 82 s (784 k-points) on 16 vCPUs (AMD EPYC).", "Our DFT code, r²SCAN single point (18 atoms, 432 k-points, spin-polarised): 66 s on 16 vCPUs (AMD EPYC).", "Together these used 53 vCPU-minutes."]}}